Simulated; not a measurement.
{"title": "A matched pair for the selective deposition of Mo: MoCl₅, with SiMe₂(NMe₂)₂ as the inhibitor, on oxidised Co and on SiO₂", "precursor": "MoCl₅ [molybdenum pentachloride]", "inhibitor": "SiMe₂(NMe₂)₂ [bis(dimethylamino)dimethylsilane]", "co-reactant": "H₂ [hydrogen]", "series": ["Selective deposition: MoCl₅ [molybdenum pentachloride], after SiMe₂(NMe₂)₂ [bis(dimethylamino)dimethylsilane], on two surfaces. The first is each member in turn, and the second is amorphous SiO₂ with 4.1 OH per nm²", "Selective deposition: MoCl₅ [molybdenum pentachloride], after each inhibitor, on two surfaces. The first is wurtzite CoO(0001) with 5.7 bridging OH per nm² (a model of cobalt's native oxide), and the second is amorphous SiO₂ with 4.1 OH per nm²"], "method": "Plane-wave PAW DFT, on periodic slabs. Learned potentials quenched any glass and proposed the poses and paths, and r²SCAN+rVV10 refined the lowest, so it gives the structures, bond lengths and charges. The other functionals' energies are single points on those structures, with hybrids only where the slab has a gap. A lower pose or path may exist, and only a few sorts of first reaction were searched. On a layer those were up to three sorts at what is left of the surface, and one attack on the inhibitor.", "known_errors": "Such calculations failed our test of whether they predict a measured selectivity. A kinetic rule, which we fixed beforehand, turned their energies into a call of growth on one surface, on the other, or with no selectivity. It was right for 22 of 50 published cases (44%), where always saying “no selectivity” is right for 25. Of the 25 selective cases it got 6 and had 3 backwards, and it called 9 of the other 25 selective. Where all the functionals agreed it was right for 19 of 38. On 24 further cases it got 11, as does that same guess. This tests the slabs, the energies and that rule together, and says nothing of any one energy's accuracy. The simpler comparisons of rates that are given here weren't tested themselves, and neither they nor the methods' agreement should be read as a forecast of whether or where a film grows. Each surface is one small, ideal patch, which is taken to stay as it is. A rate is that of the most reactive site that was found, however scarce, so a face with few such sites can seem as reactive as one with many. Steps, grain boundaries, dirt, later reactions, the precursor's decomposition in the gas and the growth of nuclei are left out, so a ratio of first steps' rates isn't a film's selectivity. This method's transition states missed our check against measurements: r²SCAN+rVV10 put 18 of 19, mostly of small molecules on silicon and metals, lower against the gas than experiments do, and was off by 0.38 eV on average (76% of their mean size, or 3.7 decades in a rate at 250 °C), and rev-vdW-DF2 by 0.30 eV (59%). A second check judged r²SCAN+rVV10's mean errors by pass marks that we fixed beforehand. Its measurements are mostly of small molecules, and its desorptions mostly of weakly bound ones, near 200 K. The 55 free-energy barriers to desorption from metals were 22% off, mostly too high, which passes, but is no better than guessing one value for all (rev-vdW-DF2 was 30% off, mostly too low, and misses). Without Au and Ag r²SCAN+rVV10's error is 32%, which would miss. The 31 on bare oxides and graphite were 18% off, which passes (rev-vdW-DF2 was 29% off, and misses). The 20 prefactors of desorption were 1.5 decades off, mostly too high, which only just passes, but is no better than guessing one value for all. The 16 free-energy barriers to a first reaction on metals were 26% off, mostly too low, which misses (rev-vdW-DF2 was 26% off, mostly too low, and misses). The 14 free-energy barriers to a layer's decomposition on metals were 51% off, mostly too high, which misses, and is no better than guessing one value for all (rev-vdW-DF2 was 50% off, and misses). The worst was four times too high, in a perfect layer that left its fragments no free site, and 3 more layers gave no value. The 10 chances that a precursor reacts at a collision were 4.2 decades off, too high in 8, which misses, and is no better than guessing one value for all (rev-vdW-DF2 was 4.0 decades off, too high in 8, and misses). About half of those references are our estimates from the dose that saturates a face, whereas the calculation is for its best site. The 12 chances that H₂ or CH₄ reacts at a collision with a metal were 1.6 decades off, too high in 12, which passes (rev-vdW-DF2 was 1.0 decades off, too high in 10, and passes). The 43 full layers' densities were 27% off, which misses. On metals the outcome was right for 42 of 43 molecules that react on heating, and 18 of 27 that leave whole, which misses. Another 5 of its slowest cases hadn't ended. No rate was checked for a precursor of Mo, Ru or Hf, on a native oxide, or for any precursor on a layer. On the cobalt oxide, rev-vdW-DF2 and optB88-vdW nearly close the slab's gap (to 0.1 and 0.2 eV, against 0.9 in r²SCAN+rVV10 and 2.6 in HSE06-D3(BJ)), so their values there deserve less trust. For two layers' loss by heat they put the products 0.4 to 1.1 eV (18 to 36%) below r²SCAN+rVV10's, where HSE06-D3(BJ) put them 0.3 eV above. The SiO₂ slab isn't in its lowest form. The values here count from the slab as it was prepared, unless they say otherwise.", "definitions": "Energies are electronic ones, in eV, with no zero-point term. A binding energy, a top and a reaction energy count from the surface and the molecule apart, and are negative where they lie lower. A reaction's top is its highest saddle, or what stands in for one, and its products may lie higher still. Its barrier is that top above the whole molecule's bound state, as it's given. No barrier was searched between that state and the gas or a path's start, so the desorption barrier is taken as the binding's size. A reaction's values are those of the site where its path was followed, and its product may lie lower at another. A table of the fastest reaction's rates takes each method's own fastest at each temperature. But on a layer each reaction's way in from the gas was followed too, and gives the top where it's the harder step. A layer's loss counts from the intact layer, with any co-reactant apart. It's that of one of the better-held molecules, so a weaker one may go sooner, and the last ones later. A method that has no value for it is given r²SCAN+rVV10's in the fates. Those and the uptakes are a freshly dosed layer's, before any co-reactant. A star marks what is bound to the surface, and ·H a molecule or ligand that has taken up a hydrogen.", "rates": {"about": "Rates are by transition-state theory, from each named method's energies on r²SCAN+rVV10's structures, with a value for each temperature. The spread is the range of the methods' logarithms. rev-vdW-DF2 and optB88-vdW are close kin, so their agreement shows little. Gases are ideal, with their translation, rigid rotation, symmetry number and spin. Calculated vibrations are r²SCAN+rVV10's harmonic ones, of the whole molecule and of the surface's light atoms that it engages. A small imaginary one counts as real, and any under 50 cm⁻¹ is raised to that. Vibrations from the clean face are r²SCAN+rVV10's harmonic ones for the same sort of state without the inhibitor, so they leave out any entropy that crowding takes. Estimated vibrations come from a rule of ours, which turns a gas's rigid motions into soft vibrations and is fitted to calculated ones, so their prefactors are only typical ones. On 919 calculated states, most of them outside that fit, it misses the free energy's thermal part by 12% on average (about 13-fold in a rate at 280 °C), and by far more with bulky ligands, so it's shifted to match a like calculated state where there is one. Every site is taken to cover 0.2 nm², to match the calculated one, to ignore its neighbours and to trap each molecule that strikes it while it's empty. Desorption follows from that by detailed balance. “At once” marks a constant over kT/h, about 10¹³ s⁻¹, where this theory fails and no spread is given. A reaction's rate is how fast an unreacted site is converted for good, if that were its only reaction. A product can fall back until its by-product leaves, or until a further step uses it up, which is assumed to take a second. Only the time that a site spends unreacted is counted, so a rate can exceed that step's. A layer's group that leaves as a molecule counts as lost only once it's in the gas. The rate includes the wait for a molecule, so it can't exceed the collisions, and methods that all reach that limit may still differ on the barrier. Tunnelling, other conformers and a weakly bound molecule's free gliding are left out, so the spread isn't the whole error. These are single steps on an ideal face, and not rates of growth.", "celsius": [250, 400, 550], "pressures_Pa": {"precursor": 10, "inhibitor": 100, "co-reactant": 100}}, "surfaces": {"oxidised Co": {"is": "wurtzite CoO(0001) with 5.7 bridging OH per nm² (a model of cobalt's native oxide)", "note": "A real native oxide is disordered, has the metal beneath it, and is closer to Co(OH)₂ and rock-salt CoO, whose Co has six bonds. Wurtzite stands in for those because a rock-salt slab had several orbital states within about 0.1 eV, between which repeated runs differed. No Hubbard U is applied to Co.", "slab's_band_edges_from_the_vacuum_eV": {"r²SCAN+rVV10": {"highest_filled": -4.19, "lowest_empty": -3.25}, "HSE06-D3(BJ)": {"highest_filled": -5.26, "lowest_empty": -2.65}}}, "SiO₂": {"is": "amorphous SiO₂ with 4.1 OH per nm²", "note": "This is one patch of 1.5 nm² of one glass, whose sites differ from each other and from other patches'. It has strained small rings, and hollows about 5 Å deep.", "slab's_band_edges_from_the_vacuum_eV": {"r²SCAN+rVV10": {"highest_filled": -8.15, "lowest_empty": -1.93}, "HSE06-D3(BJ)": {"highest_filled": -9.09, "lowest_empty": -1.75}}}}, "precursor_on_the_clean_surfaces": {"oxidised Co": {"cell": "1.40 nm², 120 atoms before the gas, 1×1 k-points and 540 eV", "doubts": ["Some of these results are doubtful; see the notes after them."], "whole_molecule": {"held_by": "1 bond between its Mo and the face's O, 2 bonds between its Cl and the face's Co and 2 hydrogen bonds between its Cl and the face's H", "shortest_distances_Å": {"its Mo to the face's O": 1.74, "its Cl to the face's Co": 2.29, "its Cl to the face's H": 2.28}, "its_most_stretched_bond": "Mo–Cl, by 17%", "bader_charge_of_the_bound_molecule_e": -0.72, "binding_energy_eV": {"r²SCAN+rVV10": -4.48, "rev-vdW-DF2": -4.07, "optB88-vdW": -4.3, "HSE06-D3(BJ)": -4.67, "spread": "0.60 eV (13%)"}, "vibrations": "calculated", "desorption": {"log10_prefactor_per_second_at_400_C": 17.3, "log10_rate_constant_per_second": {"r²SCAN+rVV10": [-24.5, -15.2, -9.3], "rev-vdW-DF2": [-20.5, -12.1, -6.7], "optB88-vdW": [-22.8, -13.8, -8.2], "HSE06-D3(BJ)": [-26.4, -16.6, -10.4], "spread": [5.9, 4.5, 3.7]}}}, "fastest_reaction_by_r²SCAN+rVV10_at_400_C": {"equation": "MoCl₅ → MoCl₄* + Cl*", "doubts": ["Its top is the highest structure on the lowest way through all that DFT's search calculated, and may be no true saddle.", "Some of these results are doubtful; see the notes after them."], "sort": "scission of its Mo–Cl bond", "lengths_at_its_top_Å": {"Mo–Cl, parting": 3.57, "Mo–O, forming": 1.72, "Cl–Co, forming": 2.25}, "bader_charge_of_the_gas's_atoms_at_its_end_e": -1.03, "reaction_energy_eV": {"r²SCAN+rVV10": -4.38, "rev-vdW-DF2": -3.93, "optB88-vdW": -4.11, "HSE06-D3(BJ)": -3.93, "spread": "0.45 eV (10%)"}, "vibrations": "calculated", "log10_prefactor_per_second_at_400_C": 13.2, "notes_on_the_results": {"doubts": ["An approximate top stands in for its transition state, so its rate is rough. By r²SCAN+rVV10 at 400 °C its product mostly falls back, so its rate rests on the assumed further step, and would be higher if that is quicker.", "Its reaction energy is that of a lower form of the product, to which no way was calculated."]}}, "notes_on_the_results": {"doubts": ["The face has rearranged under the bound molecule, in that 3 of its Co–O and 1 of its O–H bonds parted. The binding includes that, and no barrier to it was searched for."]}}, "SiO₂": {"cell": "1.45 nm², 101 atoms before the gas, 1×1 k-points and 540 eV", "whole_molecule": {"held_by": "1 bond between its Mo and the face's O and 1 hydrogen bond between its Cl and the face's H", "shortest_distances_Å": {"its Mo to the face's O": 2.28, "its Cl to the face's H": 2.11}, "bader_charge_of_the_bound_molecule_e": -0.04, "binding_energy_eV": {"r²SCAN+rVV10": -1.08, "rev-vdW-DF2": -0.9, "optB88-vdW": -1.18, "HSE06-D3(BJ)": -1.15, "spread": "0.28 eV (26%)"}, "vibrations": "calculated", "desorption": {"log10_prefactor_per_second_at_400_C": 17.6, "log10_rate_constant_per_second": {"r²SCAN+rVV10": [8.3, 10.4, 11.7], "rev-vdW-DF2": [10.0, 11.7, 12.8], "optB88-vdW": [7.4, 9.7, 11.1], "HSE06-D3(BJ)": [7.6, 9.9, 11.3], "spread": [2.6, 2.0, 1.7]}}}, "fastest_reaction_by_r²SCAN+rVV10_at_400_C": {"equation": "O–H* + MoCl₅ → O–MoCl₄* + HCl", "doubts": ["Some of these results are doubtful; see the notes after them."], "sort": "exchange of its Cl with the face's O–H", "lengths_at_its_top_Å": {"O–H, parting": 1.83, "H–Cl, forming": 1.31, "Mo–O, forming": 1.96}, "reaction_energy_with_the_by_product_in_the_gas_eV": {"r²SCAN+rVV10": -0.2, "rev-vdW-DF2": -0.15, "optB88-vdW": -0.4, "HSE06-D3(BJ)": -0.35, "spread": "0.25 eV (125%)"}, "the_same_with_the_product_settled_to_a_lower_form_which_the_rates_do_not_use_eV": {"r²SCAN+rVV10": -0.67, "rev-vdW-DF2": -0.5, "optB88-vdW": -0.65, "HSE06-D3(BJ)": -0.72, "spread": "0.22 eV (33%)"}, "desorption_barrier_of_the_by_product_eV": {"r²SCAN+rVV10": 0.34, "rev-vdW-DF2": 0.31, "optB88-vdW": 0.4, "HSE06-D3(BJ)": 0.37, "spread": "0.09 eV (26%)"}, "vibrations": "calculated", "log10_prefactor_per_second_at_400_C": 13.3, "notes_on_the_results": {"doubts": ["Another proposed path, which might be lower, came to nothing in DFT."]}}, "other_reactions": [{"equation": "MoCl₅ → MoCl₄* + Cl*", "no_result": "DFT followed it, but its top, its product or its rate was unsound, so its values are left out. As calculated it wasn't clearly faster than those that are given, though it might be."}]}}, "inhibitor_on_the_clean_surfaces": {"oxidised Co": {"cell": "1.40 nm², 120 atoms before the gas, 1×1 k-points and 540 eV", "doubts": ["Some of these results are doubtful; see the notes after them."], "whole_molecule": {"held_by": "1 bond between its Si and the face's O and 2 bonds between its N and the face's Co", "shortest_distances_Å": {"its Si to the face's O": 1.84, "its N to the face's Co": 2.09}, "its_most_stretched_bond": "Si–N, by 9%", "bader_charge_of_the_bound_molecule_e": 0.16, "binding_energy_eV": {"r²SCAN+rVV10": -1.12, "rev-vdW-DF2": -0.71, "optB88-vdW": -0.97, "HSE06-D3(BJ)": -0.97, "spread": "0.41 eV (37%)"}, "vibrations": "calculated", "desorption": {"log10_rate_constant_per_second": {"r²SCAN+rVV10": [12.2, "at once", "at once"], "rev-vdW-DF2": ["at once", "at once", "at once"], "optB88-vdW": ["at once", "at once", "at once"], "HSE06-D3(BJ)": ["at once", "at once", "at once"]}}}, "fastest_reaction_by_r²SCAN+rVV10_at_400_C": {"equation": "O–H* + SiMe₂(NMe₂)₂ → O–SiMe₂(NMe₂)* + HNMe₂", "doubts": ["Some of these results are doubtful; see the notes after them."], "sort": "exchange of its NMe₂ with the face's O–H", "lengths_at_its_top_Å": {"O–H, parting": 1.78, "H–N, forming": 1.05, "Si–O, forming": 2.5}, "vibrations": "calculated and estimated", "log10_prefactor_per_second_at_400_C": 14.9, "notes_on_the_results": {"doubts": ["Another proposed path, which might be lower, came to nothing in DFT.", "A path with a saddle 0.90 eV lower was passed over, for its poorer product or its other stages."]}}, "other_reactions": [{"equation": "SiMe₂(NMe₂)₂ → SiMe₂(NMe₂)* + NMe₂*", "r²SCAN+rVV10": {"reaction_energy_eV": -1.38}, "notes_on_the_results": {"doubts": ["At 400 °C its product mostly falls back."]}}], "notes_on_the_results": {"doubts": ["The face has rearranged under the bound molecule, in that 2 of its Co–O bonds parted. The binding includes that, and no barrier to it was searched for."]}}, "SiO₂": {"cell": "1.45 nm², 101 atoms before the gas, 1×1 k-points and 540 eV", "whole_molecule": {"held_by": "2 hydrogen bonds between its N and the face's H", "shortest_distances_Å": {"its N to the face's H": 1.6}, "bader_charge_of_the_bound_molecule_e": 0.17, "binding_energy_eV": {"r²SCAN+rVV10": -1.3, "rev-vdW-DF2": -1.23, "optB88-vdW": -1.45, "HSE06-D3(BJ)": -1.28, "ωB97M-V": -1.21, "spread": "0.24 eV (18%)"}, "vibrations": "calculated", "desorption": {"log10_prefactor_per_second_at_400_C": 20.0, "log10_rate_constant_per_second": {"r²SCAN+rVV10": [8.5, 11.1, 12.7], "rev-vdW-DF2": [9.1, 11.5, 13.1], "optB88-vdW": [7.0, 9.9, 11.8], "HSE06-D3(BJ)": [8.6, 11.2, 12.8], "ωB97M-V": [9.3, 11.7, 13.2], "spread": [2.3, 1.8, 1.4]}}}, "fastest_reaction_by_r²SCAN+rVV10_at_400_C": {"equation": "O–H* + SiMe₂(NMe₂)₂ → O–SiMe₂(NMe₂)* + HNMe₂", "sort": "exchange of its NMe₂ with the face's O–H", "lengths_at_its_top_Å": {"O–H, parting": 1.95, "H–N, forming": 1.02, "Si–O, forming": 2.2}, "vibrations": "calculated", "log10_prefactor_per_second_at_400_C": 11.3}}}, "inhibitor_layers": {"oxidised Co": {"form": "a layer of SiC₄H₁₂N from SiMe₂(NMe₂)₂, held by Si–O bonds, in place of some of the face's H (SiMe₂(NMe₂)₂ + H* → SiC₄H₁₂N* + C₂H₇N)", "molecules_in_the_cell": 4, "molecules_per_nm2": 2.8, "height_Å": 4.4, "bonds_to_the_face": {"Si–O": {"for_each_molecule": 1.0, "mean_Å": 1.62}}, "hydrogen_bonds": {"the face's O–H to its N": {"for_each_molecule": 1.0, "mean_Å": 1.97}}, "share_of_the_face_hidden_from_above": 0.99, "widest_opening_from_above_Å": 0.4, "widest_opening_with_one_missing_Å": 3.9, "face's_protons_left_in_the_cell": {"O–H": 4}, "energy_of_adding_the_first_eV": {"r²SCAN+rVV10": -1.21, "rev-vdW-DF2": -1.02, "optB88-vdW": -1.2, "HSE06-D3(BJ)": -1.22, "spread": "0.20 eV (17%)"}, "loss_by_heat": {"equation": "C₄H₁₂NOSi* + H* → C₄H₁₃NOSi", "doubts": ["Some of these results are doubtful; see the notes after them."], "reaction_energy_with_the_by_product_in_the_gas_eV": {"r²SCAN+rVV10": 2.45, "rev-vdW-DF2": 1.44, "optB88-vdW": 1.91, "HSE06-D3(BJ)": 2.67, "spread": "1.23 eV (50%)"}, "vibrations": "calculated", "log10_rate_per_molecule_per_second": {"r²SCAN+rVV10": [-3.1, 0.8, 3.3], "rev-vdW-DF2": [2.4, 5.1, 6.7], "optB88-vdW": [1.5, 4.4, 6.2], "HSE06-D3(BJ)": [-5.4, -0.9, 1.8], "spread": [7.8, 6.0, 4.9]}, "notes_on_the_results": {"doubts": ["Its saddle is very loose, or another motion's."]}}, "loss_by_H₂": {"equation": "C₄H₁₂NOSi* + H₂ → C₄H₁₃NOSi + H*", "reaction_energy_with_the_by_product_in_the_gas_eV": {"r²SCAN+rVV10": 1.69, "rev-vdW-DF2": 0.94, "optB88-vdW": 1.39, "HSE06-D3(BJ)": 1.73, "spread": "0.79 eV (47%)"}, "vibrations": "calculated", "log10_rate_per_molecule_per_second": {"r²SCAN+rVV10": [-5.6, -2.1, -0.7], "rev-vdW-DF2": [-1.7, -0.4, 0.3], "optB88-vdW": [-2.9, -1.0, -0.1], "HSE06-D3(BJ)": [-6.0, -2.4, -0.9], "spread": [4.3, 2.0, 1.2]}}, "notes_on_the_results": {"doubts": ["The direct exchange is slow. This form is taken to come instead from the faster scission of the Si–N bond, whose amide then takes a proton of the face's and leaves as the amine, by steps whose barriers weren't calculated."]}}, "SiO₂": {"form": "a layer of SiC₄H₁₂N from SiMe₂(NMe₂)₂, held by Si–O bonds, in place of some of the face's H (SiMe₂(NMe₂)₂ + H* → SiC₄H₁₂N* + C₂H₇N)", "molecules_in_the_cell": 3, "molecules_per_nm2": 2.1, "height_Å": 3.8, "bonds_to_the_face": {"Si–O": {"for_each_molecule": 1.0, "mean_Å": 1.68}}, "share_of_the_face_hidden_from_above": 0.74, "widest_opening_from_above_Å": 4.0, "widest_opening_with_one_missing_Å": 6.1, "face's_protons_left_in_the_cell": {"O–H": 3}, "energy_of_adding_the_first_eV": {"r²SCAN+rVV10": -1.47, "rev-vdW-DF2": -1.4, "optB88-vdW": -1.56, "HSE06-D3(BJ)": -1.49, "ωB97M-V": -1.41, "spread": "0.16 eV (11%)"}, "loss_by_heat": {"equation": "C₄H₁₂NOSi* + H* → C₄H₁₃NOSi", "doubts": ["Some of these results are doubtful; see the notes after them."], "reaction_energy_with_the_by_product_in_the_gas_eV": {"r²SCAN+rVV10": 2.52, "rev-vdW-DF2": 2.26, "optB88-vdW": 2.59, "HSE06-D3(BJ)": 2.54, "ωB97M-V": 2.56, "spread": "0.33 eV (13%)"}, "vibrations": "calculated", "log10_rate_per_molecule_per_second": {"r²SCAN+rVV10": [-6.6, -2.2, 0.6], "rev-vdW-DF2": [-4.9, -0.9, 1.7], "optB88-vdW": [-5.7, -1.5, 1.2], "HSE06-D3(BJ)": [-6.3, -2.0, 0.8], "ωB97M-V": [-6.3, -1.9, 0.8], "spread": [1.7, 1.3, 1.1]}, "notes_on_the_results": {"doubts": ["Another proposed path, which might be lower, came to nothing in DFT.", "A path with a saddle 0.22 eV lower was passed over, for its poorer product or its other stages.", "The layer is crowded, in that its weakest molecule gains 0.5 eV less than a lone one in r²SCAN+rVV10. Any one molecule's loss can relieve that, so a fast loss may only thin the layer."]}}, "loss_by_H₂": {"equation": "C₄H₁₂NSi* + H₂ → C₄H₁₃NSi + H*", "doubts": ["Some of these results are doubtful; see the notes after them."], "reaction_energy_with_the_by_product_in_the_gas_eV": {"r²SCAN+rVV10": 1.38, "rev-vdW-DF2": 1.21, "optB88-vdW": 1.52, "HSE06-D3(BJ)": 1.34, "ωB97M-V": 1.49, "spread": "0.31 eV (22%)"}, "vibrations": "calculated", "log10_rate_per_molecule_per_second": {"r²SCAN+rVV10": [-21.8, -16.1, -12.6], "rev-vdW-DF2": [-20.7, -15.3, -11.9], "optB88-vdW": [-21.9, -16.3, -12.7], "HSE06-D3(BJ)": [-21.4, -15.9, -12.3], "ωB97M-V": [-23.6, -17.5, -13.7], "spread": [2.9, 2.2, 1.8]}, "notes_on_the_results": {"doubts": ["The layer is crowded, in that its weakest molecule gains 0.5 eV less than a lone one in r²SCAN+rVV10. Any one molecule's loss can relieve that, so a fast loss may only thin the layer."]}}}}, "precursor_on_a_full_layer": {"oxidised Co": {"note": "These take the layer as given, though r²SCAN+rVV10 doesn't show it to stay at 400 or 550 °C.", "cell": "1.40 nm², with 188 atoms in the slab and its layer, 1×1 k-points and a cutoff of 540 eV", "doubts": ["Some of these results are doubtful; see the notes after them."], "whole_molecule": {"held_by": "the charge that it has traded with the surface, with no bond or hydrogen bond, going by distances", "shortest_distances_Å": {"its Cl to an inhibitor's H": 2.76}, "height_of_its_Mo_above_the_undisturbed_layer's_highest_heavy_atom_Å": 2.8, "bader_charge_of_the_bound_molecule_e": -0.68, "binding_energy_eV": {"r²SCAN+rVV10": -1.44, "rev-vdW-DF2": -1.25, "optB88-vdW": -1.42, "HSE06-D3(BJ)": -0.77, "spread": "0.67 eV (47%)"}, "vibrations": "estimated", "desorption": {"log10_prefactor_per_second_at_400_C": 16.5, "log10_rate_constant_per_second": {"r²SCAN+rVV10": [4.0, 6.9, 8.6], "rev-vdW-DF2": [5.9, 8.3, 9.8], "optB88-vdW": [4.2, 7.0, 8.7], "HSE06-D3(BJ)": [10.5, 11.9, 12.7], "spread": [6.5, 5.0, 4.1]}}}, "other_reactions": [{"equation": "MoCl₅ → MoCl₄* + Cl*, where the product has changes beyond this equation (1 more Cl parted from the Mo)", "doubts": ["Some of these results are doubtful; see the notes after them."], "r²SCAN+rVV10": {"reaction_energy_eV": -2.21}, "notes_on_the_results": {"doubts": ["Its saddle wasn't followed down to the reactants and the products.", "Its product is a neutral MoSiC₄H₁₃NO₂Cl₃ with no bond to the face or the layer, which could desorb. That wasn't calculated, so its rate isn't that of anything's staying, and leaves out any escape before that product falls back.", "In r²SCAN+rVV10 the precursor's Mo has a moment of 1.7 in the reaction's top, against 0.8 in the gas, and the cell's gap has closed. So it has probably traded an electron with the face, which semilocal functionals make too easy.", "The search drew one of the face's own O atoms 4.0 Å up in the products, and the energies include that. No barrier to that was calculated.", "Other bonds changed too, or an inhibitor was pushed up, and the energies include that."]}}], "notes_on_the_results": {"doubts": ["The bound precursor is partly or wholly an ion, with no bond to the face or the layer. Such ions repel, so this binding holds only for about one to a cell, and doesn't show that they would fill the sites."]}}, "SiO₂": {"note": "These take the layer as given, though r²SCAN+rVV10 doesn't show it to stay at 550 °C.", "cell": "1.45 nm², with 152 atoms in the slab and its layer, 1×1 k-points and a cutoff of 540 eV", "not_searched": ["The clean face's reaction MoCl₅ → MoCl₄* + Cl* wasn't searched here."], "whole_molecule": {"held_by": "bonding of its Mo to an inhibitor's N", "shortest_distances_Å": {"its Mo to an inhibitor's N": 2.49}, "height_of_its_Mo_above_the_undisturbed_layer's_highest_heavy_atom_Å": 2.3, "bader_charge_of_the_bound_molecule_e": -0.22, "binding_energy_eV": {"r²SCAN+rVV10": -0.99, "rev-vdW-DF2": -0.85, "optB88-vdW": -1.03, "HSE06-D3(BJ)": -0.94, "spread": "0.18 eV (18%)"}, "vibrations": "estimated", "desorption": {"log10_prefactor_per_second_at_400_C": 18.2, "log10_rate_constant_per_second": {"r²SCAN+rVV10": [8.9, 11.0, 12.3], "rev-vdW-DF2": [10.3, 12.1, 13.2], "optB88-vdW": [8.5, 10.7, 12.1], "HSE06-D3(BJ)": [9.5, 11.5, 12.7], "spread": [1.8, 1.4, 1.1]}}}, "fastest_reaction_by_r²SCAN+rVV10_at_400_C": {"equation": "O–H* + MoCl₅ → O–MoCl₄* + HCl", "sort": "exchange of its Cl with the face's O–H", "lengths_at_its_top_Å": {"O–H, parting": 1.29, "H–Cl, forming": 1.5, "Mo–O, forming": 1.99}, "desorption_barrier_of_the_by_product_eV": "The products lie under 0.1 eV higher apart than where the path ended, which may be a strained state.", "vibrations": "calculated and from the clean face and estimated", "log10_prefactor_per_second_at_400_C": 13.2}, "other_reactions": [{"equation": "O–[C₄H₁₂NSi]* + MoCl₅ → O–MoCl₄* + [C₄H₁₂NSi]Cl, where the inhibitor's group is in square brackets"}]}}, "precursor_on_a_layer_with_one_molecule_missing": {"oxidised Co": {"note": "These take the layer as given, though r²SCAN+rVV10 doesn't show it to stay at 400 or 550 °C.", "cell": "1.40 nm², with 171 atoms in the slab and its layer, 1×1 k-points and a cutoff of 540 eV", "doubts": ["Some of these results are doubtful; see the notes after them."], "whole_molecule": {"held_by": "bonding of its Mo to the face's O, bonding of its Cl to the face's Co and hydrogen bonding of its Cl to the face's H", "shortest_distances_Å": {"its Cl to the face's Co": 2.29, "its Mo to the face's O": 1.75}, "height_of_its_Mo_above_the_undisturbed_layer's_highest_heavy_atom_Å": -1.7, "bader_charge_of_the_bound_molecule_e": -0.74, "binding_energy_eV": {"r²SCAN+rVV10": -4.15, "rev-vdW-DF2": -3.87, "optB88-vdW": -4.12, "HSE06-D3(BJ)": -4.33, "spread": "0.46 eV (11%)"}, "vibrations": "estimated", "desorption": {"log10_prefactor_per_second_at_400_C": 17.3, "log10_rate_constant_per_second": {"r²SCAN+rVV10": [-21.8, -13.1, -7.5], "rev-vdW-DF2": [-19.1, -10.9, -5.8], "optB88-vdW": [-21.5, -12.9, -7.4], "HSE06-D3(BJ)": [-23.5, -14.4, -8.6], "spread": [4.4, 3.5, 2.8]}}}, "fastest_reaction_by_r²SCAN+rVV10_at_400_C": {"equation": "MoCl₅ → MoCl₄* + Cl*", "doubts": ["Some of these results are doubtful; see the notes after them."], "sort": "scission of its Mo–Cl bond", "lengths_at_its_top_Å": {"Mo–Cl, parting": 3.44, "Mo–O, forming": 1.75, "Cl–Co, forming": 2.25}, "reaction_energy_eV": {"r²SCAN+rVV10": -3.89, "rev-vdW-DF2": -3.63, "optB88-vdW": -3.86, "HSE06-D3(BJ)": -3.74, "spread": "0.26 eV (7%)"}, "vibrations": "from the clean face and estimated", "log10_prefactor_per_second_at_400_C": 13.2, "notes_on_the_results": {"doubts": ["By r²SCAN+rVV10 at 400 °C its product mostly falls back, so its rate rests on the assumed further step, and would be higher if that is quicker.", "Other bonds changed too, or an inhibitor was pushed up, and the energies include that."]}}, "other_reactions": [{"equation": "O–[C₄H₁₂NSi]* + MoCl₅ → O–MoCl₄* + [C₄H₁₂NSi]Cl, where the inhibitor's group is in square brackets, and the product has changes beyond this equation (1 of the inhibitors' Si–C bonds parted and 1 Mo–C bond formed with an inhibitor's C)", "doubts": ["Some of these results are doubtful; see the notes after them."], "r²SCAN+rVV10": {"reaction_energy_with_the_by_product_adsorbed_eV": -3.79}, "notes_on_the_results": {"doubts": ["In r²SCAN+rVV10 the precursor's Mo has a moment of 1.6 in the reaction's top, against 0.8 in the gas, and the cell's gap has closed. So it has probably traded an electron with the face, which semilocal functionals make too easy.", "The surface without what leaves has no sound energy, so the rate takes that leaving to be free.", "Other bonds changed too, or an inhibitor was pushed up, and the energies include that."]}}], "notes_on_the_results": {"doubts": ["A proton of the surface has already moved in the bound state, from which no path was searched, so a barrier from it is an upper limit, and a rate that waits on it a lower one.", "Other bonds changed too, or an inhibitor was pushed up, and the energies include that."]}}, "SiO₂": {"note": "These take the layer as given, though r²SCAN+rVV10 doesn't show it to stay at 550 °C.", "cell": "1.45 nm², with 135 atoms in the slab and its layer, 1×1 k-points and a cutoff of 540 eV", "not_searched": ["The clean face's reaction MoCl₅ → MoCl₄* + Cl* wasn't searched here."], "whole_molecule": {"held_by": "bonding of its Mo to an inhibitor's N", "shortest_distances_Å": {"its Mo to an inhibitor's N": 2.46}, "height_of_its_Mo_above_the_undisturbed_layer's_highest_heavy_atom_Å": 1.6, "bader_charge_of_the_bound_molecule_e": -0.17, "binding_energy_eV": {"r²SCAN+rVV10": -0.81, "rev-vdW-DF2": -0.68, "optB88-vdW": -0.85, "HSE06-D3(BJ)": -0.83, "spread": "0.17 eV (21%)"}, "vibrations": "estimated", "desorption": {"log10_prefactor_per_second_at_400_C": 17.6, "log10_rate_constant_per_second": {"r²SCAN+rVV10": [10.1, 11.8, 12.8], "rev-vdW-DF2": [11.3, 12.8, "at once"], "optB88-vdW": [9.7, 11.5, 12.6], "HSE06-D3(BJ)": [9.9, 11.7, 12.7], "spread": [1.6, 1.3, null]}}}, "fastest_reaction_by_r²SCAN+rVV10_at_400_C": {"equation": "O–H* + MoCl₅ → O–MoCl₄* + HCl", "sort": "exchange of its Cl with the face's O–H", "lengths_at_its_top_Å": {"O–H, parting": 1.42, "H–Cl, forming": 1.41, "Mo–O, forming": 2.04}, "reaction_energy_with_the_by_product_in_the_gas_eV": {"r²SCAN+rVV10": -0.09, "rev-vdW-DF2": 0.03, "optB88-vdW": -0.21, "HSE06-D3(BJ)": -0.17, "spread": "0.24 eV"}, "desorption_barrier_of_the_by_product_eV": {"r²SCAN+rVV10": 0.32, "rev-vdW-DF2": 0.3, "optB88-vdW": 0.38, "HSE06-D3(BJ)": 0.34, "spread": "0.08 eV (25%)"}, "vibrations": "calculated and from the clean face and estimated", "log10_prefactor_per_second_at_400_C": 13.2, "notes_on_the_results": {"doubts": ["The search met a form of the layer that lies 0.30 eV below the one that it was given, and its energies count from that."]}}, "other_reactions": [{"equation": "O–[C₄H₁₂NSi]* + MoCl₅ → O–MoCl₄* + [C₄H₁₂NSi]Cl, where the inhibitor's group is in square brackets", "r²SCAN+rVV10": {"reaction_energy_with_the_by_product_in_the_gas_eV": 0.13}, "notes_on_the_results": {"doubts": ["The search met a form of the layer that lies 0.30 eV below the one that it was given, and its energies count from that."]}}], "notes_on_the_results": {"doubts": ["The search met a form of the layer that lies 0.30 eV below the one that it was given, and its energies count from that.", "The precursor binds less strongly here than on the full layer. That layer's pose was tried here too, less the missing molecule, and did worse than there."]}}}, "comparison": {"about": "These are calculated steps on ideal slabs, and no forecast of whether or where a film grows, even where the methods agree. A rule that we built on such steps called 22 of 50 published cases of selective deposition rightly (44%), where always saying “no selectivity” gets 25. What follows comes from the same states as the rates above. The precursor's uptake is how often an empty site gains it for at least a second. Where the bound molecule stays that long, every collision is assumed to count, less any that a calculated saddle before that state turns back. Otherwise it's the collisions times the chance of its likeliest reaction that leaves its central atom there. It has a range where a product can fall back or carry that atom off, or where the whole molecule, if it ignored its neighbours, would fill most sites but leaves within a second, as the further step that uses that state up takes a second or no time. Where r²SCAN+rVV10 has a by-product leave within that second, its calculated exit is the further step, and gives no range. By our own criterion the inhibitor stays where a lone molecule takes the layer's form within 100 s at 100 Pa, and then can't return to the gas within a second. A form that loses an H to a metal, or an acidic one to a bare metallic nitride's N or a metal's adsorbed O (whose hop to the metal is assumed), stays instead unless it's over 0.2 eV uphill in free energy, with that H adsorbed or gone as H₂ at 0.1 Pa, and always where we lack the H's energy. The layer is then taken to be complete, unless heat removes one of its molecules, or takes one over the top of a scission on a metal (other than a β hydrogen's), within a second, which may only thin it, and the precursor then has no rate. Nor has it where a form that wouldn't last crosses such a top, or loses one of two fragments other than H, sooner than it returns to the gas. Otherwise, where no form stays the surface is taken to be clean, though a few molecules may still break there, and where only another form does, whose layer wasn't calculated, the precursor has no rate. A layer is full by our own cut-off on what a further molecule gains, and a missing molecule's site is as it was before the inhibitor came. Further bonds, cross-links and reactions of a molecule's leftover ligands are left out, and only a few sorts of loss were searched. A form that has given off a by-product is assumed not to return, though on a hydroxylated oxide it might, by taking a neighbouring OH's proton.", "the_inhibitor's_fate": {"oxidised Co": {"r²SCAN+rVV10": ["stays", "thins or decomposes", "thins or decomposes"], "rev-vdW-DF2": ["reacts too slowly to stay", "reacts too slowly to stay", "reacts too slowly to stay"], "optB88-vdW": ["thins or decomposes", "thins or decomposes", "thins or decomposes"], "HSE06-D3(BJ)": ["stays", "stays", "thins or decomposes"]}, "SiO₂": {"r²SCAN+rVV10": ["stays", "stays", "thins or decomposes"], "rev-vdW-DF2": ["stays", "stays", "thins or decomposes"], "optB88-vdW": ["stays", "stays", "thins or decomposes"], "HSE06-D3(BJ)": ["stays", "stays", "thins or decomposes"], "ωB97M-V": ["stays", "stays", "thins or decomposes"]}}, "log10_of_the_precursor's_uptake_on_oxidised Co_over_that_on_SiO₂": {"without the inhibitor": {"r²SCAN+rVV10": [1.0, 1.8, 2.2], "rev-vdW-DF2": [2.0, 2.5, 2.8], "optB88-vdW": [0.0, 0.4, 1.0], "HSE06-D3(BJ)": [0.3, 1.1, 1.6], "spread": [2.0, 2.1, 1.8]}}, "at_400_C": {"the inhibitor": "By r²SCAN+rVV10, on oxidised Co the inhibitor thins or decomposes, and on SiO₂ it stays. On oxidised Co the layer is taken to form by a scission of Si–N and then the amine's leaving, whose barriers weren't all calculated. On oxidised Co heat removes a better-held molecule of the layer in very roughly 10^-1 s (C₄H₁₂NOSi* + H* → C₄H₁₃NOSi, +2.4 eV). What that leaves can differ from the calculated gap. On oxidised Co H₂ removes a better-held molecule of the layer in about 10^2 s (C₄H₁₂NOSi* + H₂ → C₄H₁₃NOSi + H*, +1.7 eV). What that leaves can differ from the calculated gap. On SiO₂ heat removes a better-held molecule of the layer in very roughly 10^2 s (C₄H₁₂NOSi* + H* → C₄H₁₃NOSi, +2.5 eV), which may only thin it, as it's crowded. What that leaves can differ from the calculated gap. On SiO₂ one more molecule would still lower the free energy, by up to 0.5 eV, so a real layer may be denser, and may block better. On SiO₂ each of its molecules keeps a reactive group on its Si, whose further reactions are left out. By rev-vdW-DF2, on oxidised Co it reacts too slowly to stay. By HSE06-D3(BJ), on oxidised Co it stays.", "without the inhibitor": "By r²SCAN+rVV10, on oxidised Co the precursor binds by 4.5 eV and stays, and is assumed to be taken up at every collision, which is an upper limit, as any barrier on its way in is left out. On oxidised Co the face has to rearrange to reach its bound state. On SiO₂ the precursor is taken up by reacting (O–H* + MoCl₅ → O–MoCl₄* + HCl), at about 10^2 s⁻¹. On SiO₂ that reaction may have an easier way than the one that is given, so the rate may be too low. Its calculated uptake is at least tenfold faster on oxidised Co by r²SCAN+rVV10, rev-vdW-DF2 and HSE06-D3(BJ), but within tenfold on the two by optB88-vdW. It's over 1 s⁻¹ on both by all 4 methods."}}, "run_times": {"about": "Measured hours of all the calculations that this pair draws on, most of which other records share. A card is a GPU.", "programs": ["dft", "dft", "PET-MAD-S 1.6.0", "PET-OMat-S 1.0.0", "dft-python", "simple-dftd3 1.7"], "r²SCAN+rVV10": {"core_hours": 2693.36, "card_hours": 2.34}, "rev-vdW-DF2": {"core_hours": 122.17}, "optB88-vdW": {"core_hours": 126.52}, "HSE06-D3(BJ)": {"core_hours": 772.72, "card_hours": 0.35}, "ωB97M-V": {"core_hours": 26.1, "card_hours": 0.1}, "searches, and other runs": {"core_hours": 898.21, "card_hours": 0.39}}}